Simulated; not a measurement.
{"formula": "GdHBrF", "space_group": "R-3m", "property": "effective masses", "method": {"name": "r²SCAN+rVV10 without spin–orbit coupling or phonons, as the bare bands' conductivity masses, averaged over each edge's carriers at 300 K", "program": "The DFT code and BoltzTraP2 26.3.1"}, "notes": ["A carrier's mass is the harmonic mean over directions.", "The distance to the next band is the least at one k-point, among the states within 0.1 eV of the edge.", "The masses are averaged over magnetic domains.", "Spin–orbit coupling on its heavy atoms can change the masses markedly.", "The moments are held in their order, which a real crystal may have lost at 300 K. Another order, even of nearly the same energy, can halve or double a heavy mass.", "Values are capped at 50 mₑ. A heavier mass is only rough, and the interpolation's noise can make it far too light.", "The magnetic cell is 4 times as large as the crystal's primitive cell. That folds the bands, so the next band can be the same one, brought from another wavevector.", "The remaining notes are on the crystal's structure and ground state.", "The gap of a halide in r²SCAN+rVV10 is typically 25 to 35% too narrow, by our tests.", "r²SCAN+rVV10 can choose the wrong magnetic order, or give one to a crystal that really has none."], "caution": "Some of these results are doubtful; see the notes after them.", "values": {"electron_mass_mₑ": "over 50", "electron_masses_by_direction_mₑ": {"in the ab plane": "over 50", "along c": "over 50"}, "electron_density_of_states_mass_mₑ": "over 50", "distance_to_the_next_conduction_band_of_its_spin_eV": 0.0, "hole_mass_mₑ": 2.0, "hole_masses_by_direction_mₑ": {"in the ab plane": 2.4, "along c": 1.4}, "hole_density_of_states_mass_mₑ": 2.6, "effective_density_of_valence_states_at_300_K_per_cm3": 1.1e+20, "distance_to_the_next_valence_band_of_its_spin_eV": 0.27}, "structure": {"cell": {"a": 3.838, "c": 31.765}, "sites": [["Gd", "6c", 0, 0, 0.1119], ["H", "6c", 0, 0, 0.4469], ["Br", "6c", 0, 0, 0.2834], ["F", "6c", 0, 0, 0.1865]], "relaxed_in": "r²SCAN+rVV10", "starting_structure": "a calculated one, made by putting other elements into a structure from the Materials Project or the Crystallography Open Database and relaxing it with the learned potential PET-OMat"}, "ground_state": {"method": "r²SCAN+rVV10", "program": "dft", "energy_above_hull_meV_per_atom": 38, "magnetic_order": "antiferromagnetic"}, "notes_on_the_results": {"notes": ["Electrons: 280 mₑ in the ab plane and 3300 along c, with a harmonic mean of 410. Their density-of-states mass, with all bands and valleys, is 52 mₑ. At the edge's own wavevector, the next band of its spin lies 0.02 eV higher. Among the states within 0.1 eV of the edge, that vertical distance falls to zero.", "The conduction bottom is probably gadolinium's empty 4f level, as it chiefly was in 161 of the 162 similar crystals with such heavy electrons whose edges we analysed. The electrons' masses then depend strongly on where that level falls, and in one repeat a second code's was nearly three times as heavy."], "on_the_method": {"known_error": "We have no test on magnets or on bands as narrow as its electrons', whose masses depend strongly on the functional, and whose real carriers often hop as small polarons."}}, "run_times": {"this_property": ["r²SCAN+rVV10 single point with band energies, 9 runs (32 atoms, 128 k-points, spin-polarised): from 35 s (bands at 1 k-point) to 2.5 min (bands at 212 k-points) on 16 vCPUs, summing to 14 min.", "BoltzTraP2, band interpolation and Boltzmann transport (32 atoms, 64 bands, 485 irreducible k-points): 11 s on 4 vCPUs (Intel Xeon).", "Together these used 3.8 vCPU-hours."]}}